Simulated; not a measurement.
{"reaction": "[MoOF₂(OH)₂]⁻ + H₂O + H⁺ + e⁻ ⇌ [MoF₂(OH)₃(H₂O)]⁻", "what": "Reduction of Mo(V) with 2 × fluoride, at a net charge of −1, to Mo(IV), with a proton for each electron", "ligand": {"name": "fluoride", "as_a_neutral_molecule": "HF", "SMILES_without_its_movable_protons,_and_with_its_donors_numbered": "[F-:1]"}, "about": "An equilibrium in water at 25 °C and infinite dilution, of the sort that decides what wet etches, cleans and polishes dissolve and keep in solution. A complex here has one central atom, and is given in its lowest form found, with whatever number of bound waters that has. Ions and ligands are crossed to fill series, so many of these species would really precipitate, polymerise or react further, or form too slowly to be seen, and none of that is considered.", "series": ["Reduction of M(V) with 2 × fluoride, at a net charge of −1, to M(IV), with a proton for each electron", "Reduction of Mo(V) with 2 × L, at a net charge of −1, to Mo(IV), with a proton for each electron", "Reduction of Mo(V) with n × fluoride, at a net charge of −1, to Mo(IV), with a proton for each electron", "Reduction of Mo(V) with 2 × fluoride, at a net charge of q, to Mo(IV), with a proton for each electron"], "method": {"solvent": "There are two models of the water, both inside a continuum. The fuller one gives each solute 12 explicit outer waters, beyond any that are bound to its centre. The other has no outer waters. The continuum has no hydrogen bonds, and hydrates small or highly charged ions too weakly, so without outer waters a reaction that neutralises charge is often too favourable by many powers of ten.", "structures": "The learned potential OrbMol-v2, with a cheap continuum and corrections from DFT, searched the number of bound waters, the donors, the protons' places, the shape and the conformation. The lowest forms were then relaxed in B3LYP-D4 by PySCF, in C-PCM water with SMD's radii, with def2-SVP on H to F, def2-TZVP on heavier atoms (less the main groups' f functions), and diffuse functions on N, chalcogens and halogens. They were ranked by their free energy in ωB97M-V, the main method, less 8 kJ/mol for each bound water, which is our estimate of its gain from outer waters. The lowest was given outer waters, as were any close second and any likely form with one or two more bound waters, which may last only among outer ones. The lowest of those was then taken, by that method and the potential's vibrations, or by DFT's own where those were in doubt. It's used in every method. The model with no outer waters uses the form from which that cluster was begun, which needn't be its own lowest. Except under its clusters, a species is described below as it is with no outer waters.", "outer_waters": "The learned potential searched about 250 arrangements of the outer waters on that form, and B3LYP-D4 relaxed the whole of the likeliest cluster in which the solute keeps its protons and ligands. Its vibrations are from one-sided differences of DFT's forces, less the potential's estimate of their anharmonic error. A solute X has the chemical potential of X(H₂O)₁₂, less that of (H₂O)₁₂ at a twelfth of the liquid's concentration. One minimum so stands for the liquid's many arrangements. Bound waters may come off as it relaxes, which leaves more than 12 outer ones, and those further ones are subtracted at water's own chemical potential. The solute's conformation isn't searched again among the waters, so it may keep an inner hydrogen bond that they would really open. A free ligand, or an ion with only water's ligands, usually has the mean of two or three independent searches. Any CCSD(T) value with outer waters is ωB97M-V's, plus what CCSD(T) changes in the reaction without them, in which each proton is for this counted as H₃O⁺ less H₂O. There is none if a species has another form among the waters.", "free_energies": "All methods share the terms for nuclear motion: a rigid rotor with B3LYP-D4's unscaled harmonic vibrations, from differences of its forces, with Grimme's free-rotor entropy for modes under about 100 cm⁻¹. Small imaginary wavenumbers, which waters' nearly free turns often give, count as real. The terms include the spin's multiplicity and the symmetry number, which for a complex and its clusters is that of its donors on the nearest ideal polyhedron, halved if it's chiral and its ligand isn't. A linear complex has the whole molecule's, if that is larger. Other forms, conformers and orbital degeneracy aren't counted. Solutes are at 1 mol/L, and water is the pure liquid.", "stand_ins": "So it searched again, with a closed-shell element standing in for the centre, for the forms and outer waters of [MoOF₂(OH)₂]⁻, and for the forms and outer waters of [MoF₂(OH)₃(H₂O)]⁻. DFT relaxed both results with the real element, and the second was taken if it was clearly lower or a new form.", "energies": "Final energies are single points by PySCF, in the def2-TZVPD basis with density fitting, in SMD's continuum of water at 25 °C, with SMD18's radii for Br and I and at least 2 Å for each metal. Elements past Kr have def2's scalar-relativistic core potentials, and there is no other relativity, no spin–orbit coupling and no counterpoise correction. The second continuum is C-PCM, with 1.2 times the van der Waals radii (1.32 Å for H, and at least 2.4 Å for metals) and no surface tensions. The values in a vacuum are on the same structures. There most ions with two or more negative charges don't bind their last electrons, which only the basis holds in. Open shells are unrestricted. Several fillings of the centre's open shell were tried where its levels lie close.", "water": "With outer waters, a water molecule's chemical potential is the step from (H₂O)₁₂ to (H₂O)₁₃, by the means of about 16 searches of each. Without them, it's that of one molecule in the continuum, at 55.34 mol/L.", "electrons": "The electron is at the standard hydrogen electrode, with H₂ gas at 1 bar calculated in the same method.", "properties": "Charges, spins and Wiberg's bond orders are of ωB97M-V's orbitals in SMD, in intrinsic atomic orbitals that are built on the free atoms' Hartree–Fock orbitals. The frontier levels are that calculation's too, where the lowest empty one is often a diffuse state, and the dipole is about the centre of mass.", "tests": "Of 464 species that were searched again with twice the starts, 13 came out over 14 kJ/mol lower with outer waters, which is 2.5 powers of ten in a constant, and 13 as much higher. The largest fall was 25 kJ/mol. Of 925 searches of outer waters on ions that had several, 1 ended over 25 kJ/mol above their middle one, or the lower of two. Such a stray is left out, but wouldn't be noticed in a complex with a ligand, which nearly always has only one. In 189 reactions with no outer waters, ωB97M-V/def2-QZVPPD was 2.9 kJ/mol from the main method on average (4.2% of their free energies' mean size). In 189 reactions with no outer waters, ωB97M-V by Psi4 was 0.9 kJ/mol from the main method on average (1.3% of their free energies' mean size).", "runs": "The runs below include those on rival forms, whose warnings needn't apply to the forms that are used."}, "results": [{"model": "with 12 outer waters", "equation": "[MoOF₂(OH)₂]⁻ + H₂O + H⁺ + e⁻ ⇌ [MoF₂(OH)₃(H₂O)]⁻", "known_error": "Against 76 potentials that were measured, or follow from measured constants, ωB97M-V's values with 12 outer waters were 0.20 V off on average (34% of their mean size), with a mean error of +0.12. The other methods' average misses were: PBE0-D3(BJ) 0.19, r²SCAN-D4 0.31, CCSD(T) 0.08 (on 12). Between like-charged cases that differ only in the ion or the ligand, the 104 changes were off by 35% of their measured mean size, and 96% of the 83 of 0.2 V or more had the right sign. Within one oxidation state, the 46 changes were off by 14% of their measured mean size, and 100% of the 35 of 0.2 V or more had the right sign. The check of ωB97M-V, whose marks were 0.3 V, 50% and 85%, was passed. For the 6 with this case's charges, the mean error was +0.17, with a standard deviation of 0.39. Too few have this ion or this ligand to give an error for those.", "scatter": "Independent searches of one solute's outer waters scatter by about 6 kJ/mol, which here is a standard deviation of about 0.08 in the value.", "standard potential against the hydrogen electrode, in V": {"ωB97M-V": -0.12, "PBE0-D3(BJ)": -0.32, "r²SCAN-D4": -0.48}, "agreement": "The 3 methods agree in sign, and span 0.36, or 300% of ωB97M-V's value. They share the structures and the model of the water, whose errors aren't in that spread."}, {"model": "with no outer waters", "equation": "[MoOF₂(OH)₂]⁻ + H₂O + H⁺ + e⁻ ⇌ [MoF₂(OH)₃(H₂O)]⁻", "known_error": "Against 76 potentials that were measured, or follow from measured constants, ωB97M-V's values with no outer waters were 0.47 V off on average (83% of their mean size), with a mean error of +0.43. The other methods' average misses were: PBE0-D3(BJ) 0.36, r²SCAN-D4 0.27, LC-ωPBE-D3(BJ) 0.44, CCSD(T) 0.29 (on 12). Between like-charged cases that differ only in the ion or the ligand, the 104 changes were off by 29% of their measured mean size, and 99% of the 83 of 0.2 V or more had the right sign. Within one oxidation state, the 46 changes were off by 18% of their measured mean size, and 100% of the 35 of 0.2 V or more had the right sign. The check of ωB97M-V, whose marks were 0.3 V, 50% and 85%, was missed. For the 6 with this case's charges, the mean error was +0.29, with a standard deviation of 0.45. Too few have this ion or this ligand to give an error for those.", "standard potential against the hydrogen electrode, in V": {"ωB97M-V": -0.47, "PBE0-D3(BJ)": -0.63, "r²SCAN-D4": -0.84, "LC-ωPBE-D3(BJ)": -0.46}, "agreement": "The 4 methods agree in sign, and span 0.38, or 81% of ωB97M-V's value. They share the structures and the model of the water, whose errors aren't in that spread.", "in_another_continuum": {"ωB97M-V in C-PCM": -0.46}}], "change_per_unit_of_pH_V": -0.059, "free_energy's_parts_kJ_per_mol, with H₂ as the reductant": {"ωB97M-V energy in a vacuum": 27.2, "ωB97M-V SMD solvation": -34.3, "B3LYP-D4 nuclear motion, with spin and symmetry": 52.9, "total with no outer waters": 45.7, "ωB97M-V change to the model with outer waters": -34.6, "total with 12 outer waters": 11.1}, "species": [{"species": "[MoOF₂(OH)₂]⁻", "spin": "doublet", "spins_tried": ["doublet"], "ωB97M-V_⟨S²⟩": 0.755, "coordination_number": 5, "shape": "distorted trigonal bipyramidal", "opposite_each_other": ["F and F"], "bonds_to_the_centre": [{"donor": "F", "B3LYP-D4_lengths_Å": [1.958, 1.962], "ωB97M-V_bond_orders": [0.54, 0.53]}, {"donor": "O", "B3LYP-D4_lengths_Å": [1.692], "ωB97M-V_bond_orders": [1.79]}, {"donor": "OH", "B3LYP-D4_lengths_Å": [1.951, 1.951], "ωB97M-V_bond_orders": [0.7, 0.7]}], "ωB97M-V_charges_e": {"Mo": 1.89, "F, on average": -0.63, "O": -0.65, "OH, on average": -0.5}, "ωB97M-V_spin_on_the_centre": 0.96, "most_positive_proton": {"on": "O", "ωB97M-V_charge_e": 0.392, "B3LYP-D4_bond_length_Å": 0.972}, "ωB97M-V_levels_eV": {"highest filled": -8.566, "lowest empty": 0.572}, "ωB97M-V_dipole_D": 3.72, "ωB97M-V_SMD_solvation_energy_kJ_per_mol": -253.2, "B3LYP-D4_zero_point_energy_kJ_per_mol": 87.5, "symmetry_number": 2, "searched": {"relaxations by the learned potential": 264, "constitutions ranked by DFT": 17, "forms that DFT began to relax": 14}, "other_forms": [{"form": "[MoOF₂(OH)₂(H₂O)]⁻", "spin": "doublet", "shape": "octahedral", "donors": {"F": 2, "O": 1, "OH": 2, "H₂O": 1}, "free_energy_above_it_with_no_outer_waters_kJ_per_mol": {"ωB97M-V": 8.9, "PBE0-D3(BJ)": 14.4, "r²SCAN-D4": 8.5, "LC-ωPBE-D3(BJ)": 12.3}}], "B3LYP-D4_harmonic_wavenumbers_cm⁻¹": "102 198 210 231 251 262 266 395 403 499 525 593 611 795 804 972 3754 3756", "B3LYP-D4_atoms_Å": "Mo 0.000 0.000 0.000; F 1.160 0.339 -1.540; F -1.203 -1.072 1.120; O 0.088 1.461 0.847; O -1.424 -0.083 -1.331; O 1.355 -1.316 0.489; H -2.263 -0.417 -0.972; H 1.078 -1.895 1.218", "forms_compared_with_outer_waters": {"about": "Each is from its own search, and as DFT left it. Their free energies are by ωB97M-V and the learned potential's vibrations, and are unsure by about 10 kJ/mol. ", "forms": [{"form": "[MoOF₂(OH)₂]⁻", "spin": "doublet", "shape": "trigonal bipyramidal", "donors": {"F": 2, "O": 1, "OH": 2}, "free_energy_kJ_per_mol": 0}, {"form": "[MoOF₂(OH)₂(H₂O)]⁻", "spin": "doublet", "shape": "octahedral", "donors": {"F": 2, "O": 1, "OH": 2, "H₂O": 1}, "free_energy_kJ_per_mol": 1}]}, "its_clusters_with_outer_waters": [{"hydrogen_bonds_given_to_the_outer_waters": 2, "hydrogen_bonds_taken_from_them": 5, "ωB97M-V_charge_on_them_e": -0.15, "B3LYP-D4_bonds_to_the_centre_Å": {"F": [1.973, 2.0], "O": [1.688], "OH": [1.934, 1.935]}, "ωB97M-V_chemical_potential_less_that_with_no_outer_waters_kJ_per_mol": 6.2}], "the_first_cluster's_B3LYP-D4_atoms_Å": "Mo 0.000 0.000 0.000; F 1.151 1.116 -1.196; F -1.036 -1.508 0.739; O -0.291 1.151 1.200; O -1.217 -0.048 -1.503; O 1.571 -1.109 0.208; H -2.108 -0.464 -1.349; H 1.460 -2.043 0.521; O 3.437 -1.454 -1.741; H 2.805 -1.265 -1.000; H 3.043 -0.969 -2.506; O 0.108 -3.935 -2.721; H 1.057 -3.996 -2.472; H -0.009 -3.033 -3.098; O 5.910 -0.376 -1.176; H 5.031 -0.774 -1.387; H 6.546 -0.906 -1.679; O -0.189 3.245 -2.250; H 0.361 4.036 -2.152; H 0.353 2.512 -1.888; O 1.530 -3.830 0.750; H 2.025 -4.026 -0.077; H 0.608 -4.072 0.529; O -1.159 -4.004 -0.316; H -0.713 -3.956 -1.204; H -1.150 -3.083 0.022; O -0.271 -1.356 -3.681; H -0.661 -0.853 -2.917; H -0.898 -1.250 -4.412; O 2.730 -4.060 -1.770; H 3.425 -4.653 -2.090; H 3.090 -3.137 -1.846; O -2.499 3.275 -0.696; H -3.149 3.794 -1.191; H -1.687 3.295 -1.255; O -3.774 -3.817 -1.119; H -3.842 -4.209 -2.003; H -2.839 -3.985 -0.837; O -3.709 -1.071 -1.169; H -3.770 -2.059 -1.203; H -4.285 -0.756 -1.881; O 2.095 0.088 -3.598; H 1.814 0.627 -2.833; H 1.293 -0.450 -3.786"}, {"species": "[MoF₂(OH)₃(H₂O)]⁻", "spin": "triplet", "spins_tried": ["triplet", "singlet"], "ωB97M-V_⟨S²⟩": 2.008, "coordination_number": 6, "shape": "distorted octahedral", "opposite_each_other": ["F and F", "H₂O and OH", "OH and OH"], "bonds_to_the_centre": [{"donor": "F", "B3LYP-D4_lengths_Å": [2.022, 2.026], "ωB97M-V_bond_orders": [0.47, 0.46]}, {"donor": "OH", "B3LYP-D4_lengths_Å": [1.928, 1.97, 1.97], "ωB97M-V_bond_orders": [0.82, 0.71, 0.71]}, {"donor": "H₂O", "B3LYP-D4_lengths_Å": [2.335], "ωB97M-V_bond_orders": [0.21]}], "ωB97M-V_charges_e": {"Mo": 1.74, "F, on average": -0.7, "H₂O": 0.12, "OH, on average": -0.49}, "ωB97M-V_spin_on_the_centre": 1.85, "most_positive_proton": {"on": "O", "ωB97M-V_charge_e": 0.428, "B3LYP-D4_bond_length_Å": 0.971}, "ωB97M-V_levels_eV": {"highest filled": -7.825, "lowest empty": 0.728}, "ωB97M-V_dipole_D": 6.4, "ωB97M-V_SMD_solvation_energy_kJ_per_mol": -318.3, "B3LYP-D4_zero_point_energy_kJ_per_mol": 176.0, "symmetry_number": 2, "searched": {"relaxations by the learned potential": 528, "constitutions ranked by DFT": 30, "forms that DFT began to relax": 27}, "other_forms": [{"form": "[MoF₂(OH)₃]⁻", "spin": "triplet", "shape": "trigonal bipyramidal", "donors": {"F": 2, "OH": 3}, "free_energy_above_it_with_no_outer_waters_kJ_per_mol": {"ωB97M-V": -9.7, "PBE0-D3(BJ)": -16.5, "r²SCAN-D4": -9.7, "LC-ωPBE-D3(BJ)": -13.4}}, {"form": "[MoOF₂(OH)(H₂O)]⁻", "spin": "singlet", "shape": "trigonal bipyramidal", "donors": {"F": 2, "H₂O": 1, "O": 1, "OH": 1}, "free_energy_above_it_with_no_outer_waters_kJ_per_mol": {"ωB97M-V": 31.7, "PBE0-D3(BJ)": 45.7, "r²SCAN-D4": 64.2, "LC-ωPBE-D3(BJ)": 49.8}}], "B3LYP-D4_harmonic_wavenumbers_cm⁻¹": "90 134 151 156 164 174 202 204 216 224 258 356 402 408 444 463 464 530 562 573 621 733 736 782 1550 3740 3748 3758 3759 3830", "B3LYP-D4_atoms_Å": "Mo 0.000 0.000 0.000; F -0.081 0.192 -2.011; F 0.098 -0.191 2.014; O 2.323 0.209 -0.092; O -1.920 -0.171 0.037; O 0.273 1.941 0.201; O 0.604 -1.866 -0.182; H 2.765 -0.481 -0.613; H 2.635 1.057 -0.448; H -2.291 -0.293 0.928; H 0.352 2.234 1.123; H 0.743 -2.322 0.664", "forms_compared_with_outer_waters": {"about": "Each is from its own search, and as DFT left it. Their free energies are by ωB97M-V and the learned potential's vibrations, and are unsure by about 10 kJ/mol. ", "forms": [{"form": "[MoF₂(OH)₃(H₂O)]⁻", "spin": "triplet", "shape": "octahedral", "donors": {"F": 2, "H₂O": 1, "OH": 3}, "free_energy_kJ_per_mol": 0}, {"form": "[MoF₂(OH)₃]⁻", "spin": "triplet", "shape": "trigonal bipyramidal", "donors": {"F": 2, "OH": 3}, "free_energy_kJ_per_mol": 13}]}, "its_clusters_with_outer_waters": [{"hydrogen_bonds_given_to_the_outer_waters": 5, "hydrogen_bonds_taken_from_them": 9, "ωB97M-V_charge_on_them_e": -0.27, "B3LYP-D4_bonds_to_the_centre_Å": {"F": [2.047, 2.053], "OH": [1.895, 1.979, 1.984], "H₂O": [2.332]}, "ωB97M-V_chemical_potential_less_that_with_no_outer_waters_kJ_per_mol": -19.4}], "the_first_cluster's_B3LYP-D4_atoms_Å": "Mo 0.000 0.000 0.000; F -0.146 0.514 -1.982; F 0.161 -0.416 1.997; O 2.331 0.088 -0.011; O -1.887 -0.169 0.031; O 0.298 1.915 0.402; O 0.497 -1.835 -0.565; H 2.671 -0.454 -0.764; H 2.652 1.005 -0.186; H -2.282 -0.734 0.748; H 0.494 2.121 1.341; H 0.815 -2.460 0.127; O 3.217 -1.537 2.091; H 2.968 -0.889 1.394; H 4.169 -1.675 1.977; O 2.670 -1.565 -2.159; H 1.827 -1.847 -1.718; H 3.273 -2.320 -2.090; O 2.631 2.685 -0.903; H 1.732 2.630 -0.507; H 2.529 2.265 -1.787; O -3.449 -3.647 -0.484; H -2.694 -3.450 -1.102; H -3.404 -4.602 -0.325; O 0.835 1.877 3.223; H 0.645 0.951 2.956; H 1.790 1.898 3.386; O -2.977 -2.039 1.712; H -2.191 -2.410 2.175; H -3.159 -2.668 0.973; O -0.606 -2.748 3.028; H -0.319 -1.844 2.767; H 0.024 -3.306 2.528; O 2.152 1.117 -3.217; H 2.605 0.275 -3.023; H 1.252 0.953 -2.854; O 1.525 -3.568 1.380; H 2.228 -2.935 1.672; H 1.989 -4.354 1.057; O -1.112 3.818 -0.951; H -0.599 3.131 -0.459; H -0.436 4.374 -1.366; O -1.982 -0.683 -3.518; H -1.308 -0.186 -2.999; H -1.666 -0.655 -4.433; O -1.385 -3.038 -2.135; H -1.662 -2.283 -2.702; H -0.685 -2.644 -1.556"}], "run_times": ["a search by a learned potential (OrbMol-v2, with a cheap continuum), with single points and forces by B3LYP-D4 in C-PCM water in PySCF, 3 runs (12 to 14 atoms): 137 to 219 s each on 8 vCPUs (AMD EPYC).", "relaxation of the likeliest forms by B3LYP-D4 in C-PCM water, in PySCF, 6 runs (11 to 12 atoms): 236 to 342 s each on 8 vCPUs (AMD EPYC, Intel Xeon).", "a search by a learned potential (OrbMol-v2, with a cheap continuum and a closed-shell stand-in for the centre), with single points and forces by B3LYP-D4 in C-PCM water in PySCF, 3 runs (11 to 12 atoms): 127 to 233 s each on 8 vCPUs (AMD EPYC, Intel Xeon).", "a search by a learned potential (OrbMol-v2, with a cheap continuum), with single points by B3LYP-D4 in C-PCM water in PySCF (3 atoms): 18 s on 8 vCPUs (AMD EPYC).", "relaxation of the likeliest forms by B3LYP-D4 in C-PCM water, in PySCF (3 atoms): 17 s on 4 vCPUs (AMD EPYC).", "vibrations by B3LYP-D4 in C-PCM water, in PySCF, 5 runs (2 to 9 atoms): 5 to 229 s each on 4 vCPUs (AMD EPYC, Intel Xeon).", "def2-TZVPD single points in PySCF, in four functionals in SMD water, and in ωB97M-V also in C-PCM and a vacuum, 14 runs (2 to 12 atoms): 5 to 460 s each on 4 vCPUs (AMD EPYC, Intel Xeon).", "vibrations by B3LYP-D4 in C-PCM water, in PySCF, 2 runs (11 to 12 atoms): 113 to 147 s each on 16 vCPUs (AMD EPYC, Intel Xeon).", "a search of outer waters by a learned potential (OrbMol-v2, with a cheap continuum), 4 runs (44 to 48 atoms): 696 to 900 s each on 32 vCPUs (AMD EPYC).", "relaxation with outer waters by B3LYP-D4 in C-PCM water, in PySCF, 8 runs (44 to 48 atoms): 795 to 2,557 s each on 16 vCPUs (AMD EPYC, Intel Xeon).", "a search of outer waters by a learned potential (OrbMol-v2, with a cheap continuum), with a closed-shell stand-in for the centre, 4 runs (44 to 48 atoms): 662 to 1,315 s each on 32 vCPUs (AMD EPYC, Intel Xeon).", "def2-TZVPD single points in PySCF, in three functionals in SMD water, 4 runs (44 to 48 atoms): 1,046 to 1,499 s each on 16 vCPUs (AMD EPYC, Intel Xeon).", "vibrations with outer waters by B3LYP-D4 in C-PCM water, in PySCF, 4 runs (44 to 48 atoms): 1,504 to 2,100 s each on 32 vCPUs (AMD EPYC, Intel Xeon).", "relaxation by B3LYP-D4 in C-PCM water, in PySCF (2 atoms): 17 s on 4 vCPUs (AMD EPYC)."]}